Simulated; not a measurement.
{"formula": "LaTa7O19", "space_group": "P-6c2", "property": "Pockels effect", "method": {"name": "r²SCAN perturbation theory for χ⁽²⁾, the Raman tensors, the Born charges and the vibrations at Γ, in a clamped cell at 0 K and at low optical frequency", "program": "The DFT code, with our own scripts for combining those by Veithen, Gonze and Ghosez's formula", "known_error": "In our tests on ten bulk crystals with gaps over 1.5 eV in r²SCAN, a main entry was typically 16% from the measured one and 0.6 to 1.3 times it, but three or four times off against films of AlN and GaN, and other entries were rougher."}, "notes": ["r is in Voigt's notation, with x along a and z along c. Symmetry gives the entries that aren't listed, and all change sign in the inverted crystal.", "Each largest value is over all polarisations of the light and directions of the field. The field's sense, which isn't given, is the one that makes r positive, and its parts' signs follow that.", "A field E changes the refractive index n by −n³rE/2.", "The values leave out spin–orbit coupling.", "The remaining notes are on the crystal's structure and ground state.", "In a wide-gap oxide of Ti, V, Nb, Ta, Mo or W, the gap in r²SCAN is typically 0 to 15% below the measured edge of absorption, by our tests.", "With spin–orbit coupling a gap in r²SCAN is usually too narrow, so it needn't be nearer the real one than the gap without."], "caution": "Some of these results are doubtful; see the notes after them.", "values": {"largest_r_pm_per_V": 0.39, "largest_n3r_pm_per_V": 4.4, "largest_n3r_over_the_permittivity_along_the_field_pm_per_V": 0.13, "of_the_largest_r": {"light_polarised": "along a", "field": "at θ = 90° from z and φ = 90° from x", "electrons_part_pm_per_V": -0.07, "ions_part_pm_per_V": 0.46, "clamped_permittivity_along_the_field": 34.0, "vibrations_that_give_most": [{"frequency_cm-1": 155, "part_pm_per_V": 1.11, "kinetic_energy": "45% on Ta, 30% on O and 25% on La"}, {"frequency_cm-1": 159, "part_pm_per_V": -0.7, "kinetic_energy": "62% on Ta and 34% on O"}, {"frequency_cm-1": 151, "part_pm_per_V": 0.49, "kinetic_energy": "50% on O and 47% on Ta"}]}, "r_pm_per_V": {"r22": -0.39}, "electrons_parts_pm_per_V": {"r22": 0.07}, "ions_parts_pm_per_V": {"r22": -0.46}, "refractive_indices_for_light_polarised": {"across c": 2.24, "along c": 2.31}}, "structure": {"cell": {"a": 6.243, "c": 20.029}, "sites": [["La", "2a", 0, 0, 0], ["Ta", "2c", "1/3", "2/3", 0], ["Ta", "12l", 0.0265, 0.3351, 0.1563], ["O", "4g", 0, 0, 0.1327], ["O", "4h", "1/3", "2/3", 0.1681], ["O", "6k", 0.0425, 0.2905, 0.25], ["O", "12l", 0.0977, 0.3888, 0.0575], ["O", "12l", 0.4206, 0.0877, 0.6538]], "relaxed_in": "r²SCAN", "starting_structure": "a calculated one from the Materials Project"}, "ground_state": {"method": "r²SCAN", "program": "dft", "energy_above_hull_meV_per_atom": 0, "magnetic_order": "none"}, "notes_on_the_results": {"notes": ["The electrons' response keeps r²SCAN's own gap, which is about 3.7 eV on its k-mesh, though a mesh can miss the band edges. The cell is clamped, as above its acoustic resonances, so the part that a piezoelectric strain adds is left out.", "An error of 0.06 eV/Å² in the force constants could change the largest r by up to about 0.06 pm/V.", "The product n³r is largest for about the same light and field as r.", "The ratio of n³r to the clamped permittivity along the field is largest for about the same light and field as r.", "The remaining notes are on the crystal's structure and ground state.", "The ground state's band edges weren't searched for again with spin–orbit coupling, so its gap with that may be too wide."]}, "run_times": {"this_property": ["r²SCAN DFPT Raman tensors and χ⁽²⁾ with their ground state (54 atoms, 9 k-points, further k-points of its own for the field's response): 10 min on 16 vCPUs (AMD EPYC).", "r²SCAN DFPT Γ-point phonons, permittivity and Born charges with their ground state (54 atoms, 32 k-points, further k-points of its own for the field's response): 11 s on one H100 GPU.", "Together these used 2.8 vCPU-hours and 11 s of an H100."]}}